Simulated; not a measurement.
{"formula": "CuCo4InSe8", "space_group": "F-43m", "property": "elastic stiffness", "method": {"name": "r²SCAN, from the stresses under strains of about 1% with the atoms relaxed, at 0 K", "program": "dft", "known_error": "In our tests of r²SCAN on semiconductors and insulators without moments, the bulk modulus was typically 6% from the measured one (167 crystals), and the shear modulus 4%, mostly too high (57). The strained cells have tetrahedra with Blöchl's correction."}, "notes": ["The constants are the independent ones, in Voigt's notation.", "The first three moduli are a polycrystal's, as Hill's means of Reuss's and Voigt's bounds, and they give the sound speeds and the Debye temperature. The hydrostatic bulk modulus is a single crystal's, in the limit of zero pressure. The minimum conductivity is Cahill's estimate of what vibrations alone would carry in the same solid fully disordered, at high temperature, and isn't the crystal's.", "An elastically stable crystal can still have unstable vibrations.", "The remaining notes are on the crystal's structure and ground state.", "r²SCAN puts Cu's and Ag's filled d levels too high, so such a compound's gap is typically 0.6 to 1.1 eV too narrow, and can close."], "structure": {"cell": {"a": 10.216}, "sites": [["Cu", "4a", 0, 0, 0], ["Co", "16e", 0.6277, 0.6277, 0.6277], ["In", "4c", 0.25, 0.25, 0.25], ["Se", "16e", 0.3935, 0.3935, 0.3935], ["Se", "16e", 0.8612, 0.8612, 0.8612]], "relaxed_in": "r²SCAN", "starting_structure": "a calculated one, made by putting other elements into a structure from the Materials Project or the Crystallography Open Database and relaxing it with the learned potential PET-OMat"}, "values": {"bulk_modulus_GPa": 92.8, "shear_modulus_GPa": 43.8, "young_modulus_GPa": 113, "poisson_ratio": 0.3, "elastically_stable": true, "elastic_constants_GPa": {"C11": 137, "C12": 70.5, "C44": 52.4}, "density_g_per_cm3": 6.52, "hydrostatic_bulk_modulus_GPa": 92.8, "bulk_modulus_bounds_GPa": [92.8, 92.8], "shear_modulus_bounds_GPa": [42.7, 44.8], "universal_anisotropy_index": 0.25, "bulk_over_shear_modulus": 2.12, "young_moduli_along_x_y_z_GPa": [89.5, 89.5, 89.5], "linear_compressibilities_along_x_y_z_per_TPa": [3.59, 3.59, 3.59], "longitudinal_sound_speed_km_per_s": 4.82, "transverse_sound_speed_km_per_s": 2.59, "mean_sound_speed_km_per_s": 2.89, "debye_temperature_K": 323, "minimum_lattice_thermal_conductivity_W_per_m_K": 0.78}, "ground_state": {"method": "r²SCAN", "program": "dft", "energy_above_hull_meV_per_atom": 29, "magnetic_order": "none"}, "run_times": {"this_property": ["r²SCAN relaxation in a fixed cell for the elastic constants, 2 runs (14 atoms, 10×10×10 k-mesh, 4 steps): 62 to 68 s each on 16 vCPUs (AMD EPYC)."]}}